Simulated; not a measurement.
{"formula": "Cs3SrSn2Br9", "space_group": "P-3m1", "property": "Mössbauer parameters", "of": {"nucleus": "119Sn"}, "method": {"name": "r²SCAN+rVV10", "program": "dft", "known_error": "In our tests its isomer shifts missed 27 measured ones by 0.12 mm/s on average, and its splittings were typically a quarter off, and too large for tin(II)."}, "notes": ["The parameters are for atoms at rest. Velocities are for the γ ray of 23.87 keV. The splitting has the sign of eQVzz, for the excited level's tabulated quadrupole moment Q of −132 mb (Stone, IAEA, INDC(NDS)-0833, 2021).", "The isomer shift is against CaSnO₃ or SnO₂, from the density at the nucleus by a straight line that is fitted to the measured shifts of 27 sites. How well it ranks similar crystals hasn't been tested.", "Spin–orbit coupling is left out, which can move the gradients at and beside Sn. In our tests it moved some heavy elements' by next to nothing, and Bi's in Bi₂Se₃ by over half.", "The remaining notes are on the crystal's structure and ground state.", "The gap of a halide in r²SCAN+rVV10 is typically 25 to 35% too narrow, by our tests.", "With spin–orbit coupling a gap in r²SCAN+rVV10 is usually too narrow, so it needn't be nearer the real one than the gap without."], "structure": {"cell": {"a": 8.253, "c": 10.11}, "sites": [["Cs", "1a", 0, 0, 0], ["Cs", "2d", "1/3", "2/3", 0.3311], ["Sr", "1b", 0, 0, 0.5], ["Sn", "2d", "1/3", "2/3", 0.8376], ["Br", "3e", 0.5, 0, 0], ["Br", "6i", 0.1686, 0.8314, 0.6692]], "relaxed_in": "r²SCAN+rVV10", "starting_structure": "a calculated one from the Alexandria database"}, "values": {"sites": {"Sn": {"isomer_shift_mm_per_s": 4.17, "quadrupole_splitting_mm_per_s": -0.02, "Vzz_1e21_V_per_m2": 0.192, "asymmetry": 0, "Vzz_axis": "along c"}}}, "ground_state": {"method": "r²SCAN+rVV10", "program": "dft", "energy_above_hull_meV_per_atom": 34, "magnetic_order": "none"}, "notes_on_the_results": {"notes": ["By Löwdin's projections, Sn's valence shell holds 1.92 s and 1.50 p electrons, of which the p orbital along the axis of Vzz holds 0.50 electrons, and the two across it 0.50 each on average. These counts move charge from anions to cations, so they compare only between sites with like neighbours, and to about 0.03 electron. In our tests an imbalance of under 0.2 electron followed the gradient poorly. In a few test crystals an s electron was worth about +3.6 mm/s of shift, and a p electron −0.4."]}, "run_times": {"this_property": ["r²SCAN+rVV10 single point with electric field gradients (15 atoms, 100 k-points): 16 s on 16 vCPUs (Intel Xeon).", "r²SCAN+rVV10 single point (15 atoms, 100 k-points): 17 s on 16 vCPUs (Intel Xeon).", "Together these used 8.8 vCPU-minutes."]}}